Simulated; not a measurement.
{"formula": "Ba2MgZrS5", "space_group": "Cmc2_1", "property": "large polarons", "method": {"name": "r²SCAN+rVV10, by Fröhlich's model and Feynman's solution of it, from the band masses, the Born charges and the vibrations at Γ, with the response to a field in r²SCAN", "program": "dft", "known_error": "In our tests on six simple semiconductors and halides, the electrons' coupling lay within 20% of the value that follows from measurements in five (listed by Devreese, arXiv:cond-mat/0004497) and was half of it in CuCl (whose measured phonon we took from memory), and holes, edges of d or f bands and compounds of Pb, Bi or Po weren't tested."}, "notes": ["Masses are in electron masses, at the polar phonons' energy from each band edge, and α is the Fröhlich coupling. The model leaves out short-range forces, which can trap a carrier whatever its α.", "Here k is in the reciprocal vectors of the cell that is given.", "The remaining notes are on the crystal's structure and ground state.", "The gap in r²SCAN+rVV10 is typically 20 to 30% too narrow, by our tests."], "caution": "Some of these results are doubtful; see the notes after them.", "values": {"electron_frohlich_coupling": 2.61, "electron_polaron_binding_meV": 79, "electron_polaron_mass_m_e": 1.3, "hole_frohlich_coupling": 3.15, "hole_polaron_binding_meV": 95, "hole_polaron_mass_m_e": null, "mean_longitudinal_polar_phonon_meV": 29}, "structure": {"cell": {"a": 4.024, "b": 17.643, "c": 12.822}, "sites": [["Ba", "4a", 0, 0.1071, 0], ["Ba", "4a", 0, 0.1303, 0.378], ["Mg", "4a", 0, 0.4456, 0.2342], ["Zr", "4a", 0, 0.212, 0.6677], ["S", "4a", 0, 0.0644, 0.6317], ["S", "4a", 0, 0.283, 0.0366], ["S", "4a", 0, 0.3073, 0.3023], ["S", "4a", 0, 0.3515, 0.684], ["S", "4a", 0, 0.498, 0.9012]], "relaxed_in": "r²SCAN+rVV10", "starting_structure": "a calculated one from the Alexandria database"}, "ground_state": {"method": "r²SCAN+rVV10", "program": "dft", "energy_above_hull_meV_per_atom": 39, "magnetic_order": "none"}, "notes_on_the_results": {"notes": ["ε∞ is 5.62 and ε₀ is 29.9, and 1/ε∞ − 1/ε₀, as a mean over directions, is 0.137. The longitudinal polar modes that screen most lie between 14 and 50 meV. One mean stands for them only roughly.", "Electrons, at the zone-boundary point k = (0, 1, 0): the conductivity mass is 0.62, and α uses ⟨√m⟩² = 0.78. Summed over the polar modes, α is 2.61, and with a mean phonon of 29 meV the length √(ħ/2mω) is 12.9 Å. The polaron is bound by 79.3 meV, and its mass is 1.3. With the band's anisotropy, the coupling adds to the polaron's mass, to first order, as α = 3.57 would in a round band. By direction and band, the masses run from about 0.28 to 3.3 or more, so one mass stands for them only roughly.", "Holes, at Γ: the conductivity mass is 0.95, and α uses ⟨√m⟩² = 1.0. Summed over the polar modes, α is 3.15, and with a mean phonon of 29 meV the length √(ħ/2mω) is 11.4 Å. The polaron is bound by 95.2 meV, and its mass is 2.2. With the band's anisotropy, the coupling adds to the polaron's mass, to first order, as α = 3.94 would in a round band. By direction and band, the masses run from about 0.31 to 2.3 or more, so one mass stands for them only roughly. The band is no ellipsoid, and by a rough estimate its warping could change the polaron's mass by over a fifth. So the polaron's mass counts as no value.", "Each band within 0.12 eV of an edge is calculated out to 0.4 Å⁻¹ from it, and interpolated smoothly between the calculated directions. The conductivity mass is from the carriers' mean squared speed in those bands, by Boltzmann's weights. Their kT is set to two fifths of the phonons' energy, so that a parabolic band's current would be carried at that energy.", "For the coupling and the range of masses, a band is taken as a parabola in each direction, which understates α and the polaron's mass where it flattens further out. Where it doesn't reach the phonons' energy, the parabola is fitted where it comes nearest to that, and is rough. In the coupling, a split-off band counts by its Boltzmann factor at 300 K, or is left out if it's over 0.04 eV away and flat in some direction. A polaron's mass is the conductivity mass times the factor that Feynman's whole solution gives for the ellipsoid that best fits its band.", "With so narrow a calculated gap, ε∞ and a light band's mass can be far off, and the polarons' values with them."]}, "run_times": {"this_property": ["r²SCAN+rVV10 finite-difference Γ-point phonons with their ground state (18 atoms, 81 k-points): 6.3 min on 16 vCPUs (Intel Xeon).", "r²SCAN DFPT permittivity and Born charges with their ground state (18 atoms, 81 k-points, further k-points of its own for the field's response): 51 s on 16 vCPUs (AMD EPYC).", "r²SCAN+rVV10 single point with band energies, 2 runs (18 atoms, 24 k-points, bands at 56 k-points): 9 to 12 s each on 16 vCPUs (AMD EPYC).", "Together these used 2.0 vCPU-hours."]}}